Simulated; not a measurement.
{"formula": "Zn4GaAl7", "space_group": "P-3m1", "property": "Bader charges", "method": {"name": "r²SCAN, with Bader's analysis of the density", "program": "our DFT code", "known_error": "In our tests on over 100 crystals, our DFT code's and VASP's mean charges of an element differed by 0.01 e in the median, and by about 0.3 e at most, in perchlorates, where our DFT code's match a calculation with all the electrons."}, "notes": ["Sites are numbered by element in the order of the structure's list, and are given only where an element's atoms differ by 0.05 e or more.", "A Bader charge is not an oxidation state: in a salt it's usually smaller, and in an alloy it also counts how the atoms share the space.", "Our own script averages the atoms' charges, and gives any maximum of the density on a bond between two like atoms of a non-metal or metalloid to those atoms.", "Electrons between the atoms, as in an electride, count as an atom's unless the density has a maximum there."], "structure": {"cell": {"a": 2.83, "c": 26.949}, "sites": [["Zn", "2d", "1/3", "2/3", 0.1681], ["Zn", "2d", "1/3", "2/3", 0.4175], ["Ga", "1a", 0, 0, 0], ["Al", "1b", 0, 0, 0.5], ["Al", "2c", 0, 0, 0.2506], ["Al", "2d", "1/3", "2/3", 0.6647], ["Al", "2d", "1/3", "2/3", 0.9145]], "relaxed_in": "r²SCAN", "starting_structure": "a calculated one from the Alexandria database"}, "values": {"mean_charges_e": {"Zn": -0.4, "Ga": -0.48, "Al": 0.3}, "charges_of_unlike_sites_e": {"Al1": 0.41, "Al2": 0.2, "Al3": 0.21, "Al4": 0.43}, "mean_basin_volumes_Å3": {"Zn": 16.6, "Ga": 18.1, "Al": 14.6}}, "ground_state": {"method": "r²SCAN", "program": "our DFT code", "energy_above_hull_meV_per_atom": 41, "magnetic_order": "none"}, "run_times": {"this_property": ["Our DFT code, r²SCAN single point with Bader charges (12 atoms, 578 k-points): 26 s on 4 vCPUs (AMD EPYC)."]}}